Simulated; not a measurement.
{"formula": "Sc2Pt2Ga3Sn", "space_group": "Cm", "property": "orbital make-up of the electronic states", "method": {"name": "r²SCAN, with Löwdin's projections of the states", "program": "our DFT code", "known_error": "In our tests on 61 crystals, our DFT code and VASP agreed within 0.05 eV on a centre and 1 point on a share nine times in ten, but another choice of orbitals often changes a share by 10 to 60% of itself, and typically moves a centre by 0.1 eV, or by 0.3 for an early metal's d and 0.7 for a metal's p."}, "notes": ["Our DFT code projects the states on free atoms' orbitals, made orthogonal by Löwdin's method, and our own script averages over energy, so counts and shares are approximate.", "A shell's centre is the mean energy of the middle 80% of its filled states, over all its element's atoms, and its marks are the means around their 10% and 90% points. Its count includes its share of the bonds, so a formally empty shell has one too.", "Energies are from the Fermi level, and states are counted down to −12 eV, or −17 for Sc 3d, Ga 4s, Ga 4p, Sn 5s and Sn 5p. A shell may have gaps between its marks, so its centre is a mean and needn't be a level. Weight in a distant band can pull a mark far out, and the centre too.", "Densities of states are of both spins, and are converged to about 5%, except beside narrow peaks and in dips. Those at the Fermi level are averaged over about 0.1 eV, so beside a steep edge they take in its tail.", "The rest of the states lies in shells that aren't named, such as most elements' outer s, or in no orbital, as between the atoms. Most metals' empty p shells aren't projected on, so their neighbours' counts and shares take in part of that weight.", "The d shell of Sc is wide enough to take in part of the neighbours' states, so its weight in the filled states and at the Fermi level can be too high.", "These states are calculated without spin–orbit coupling, which would split Pt 5d and Sn 5p.", "The remaining notes are on the crystal's structure and ground state.", "r²SCAN puts grey tin, the reference for Sn, about 0.1 eV per atom too far below white tin, the metal (against the real difference in Mehl et al., arXiv:2010.07168). So a metal's formation energy can be about 0.1 eV too high for each Sn atom, as our fit to measured intermetallics also finds, with a wide scatter. That changes its energy above the hull only where elemental Sn is a competing phase."], "values": {"filled_shells": {"Sc 3d": {"electrons_per_atom": 1.8, "centre_eV": -2.28, "lower_mark_eV": -6.4, "upper_mark_eV": -0.3}, "Pt 5d": {"electrons_per_atom": 8.9, "centre_eV": -4.16, "lower_mark_eV": -5.8, "upper_mark_eV": -2.4}, "Ga 4s": {"electrons_per_atom": 1.1, "centre_eV": -7.3, "lower_mark_eV": -10.1, "upper_mark_eV": -2.5}, "Ga 4p": {"electrons_per_atom": 2.4, "centre_eV": -3.77, "lower_mark_eV": -8.2, "upper_mark_eV": -0.9}, "Sn 5s": {"electrons_per_atom": 1.3, "centre_eV": -8.39, "lower_mark_eV": -10.7, "upper_mark_eV": -3.0}, "Sn 5p": {"electrons_per_atom": 2.8, "centre_eV": -3.92, "lower_mark_eV": -7.8, "upper_mark_eV": -1.0}}, "states_at_the_fermi_level_per_eV_per_atom": 0.25, "mean_states_per_eV_per_atom_in_ranges_from_the_fermi_level": {"−1.5 to 0 eV": 0.41, "−0.3 to 0 eV": 0.27, "0 to 0.3 eV": 0.2, "0 to 1.5 eV": 0.5}, "shares_at_the_fermi_level_percent": {"Sc 3d": 49, "Ga 4p": 21, "Pt 5d": 12, "Sn 5p": 9, "Ga 4s": 2, "Sn 5s": 1, "the rest": 6}, "states_at_the_fermi_level_per_eV_per_atom_of_its_element": {"Sc 3d": 0.49, "Pt 5d": 0.12, "Ga 4s": 0.014, "Ga 4p": 0.14, "Sn 5s": 0.013, "Sn 5p": 0.18}}, "structure": {"cell": {"a": 9.916, "b": 4.266, "c": 6.73, "beta": 90.77}, "sites": [["Sc", "2a", 0, 0, 0], ["Sc", "2a", 0.164, 0, 0.5336], ["Pt", "2a", 0.28, 0, 0.0162], ["Pt", "2a", 0.8722, 0, 0.5379], ["Ga", "2a", 0.4499, 0, 0.7324], ["Ga", "2a", 0.7058, 0, 0.8251], ["Ga", "2a", 0.7228, 0, 0.2234], ["Sn", "2a", 0.4584, 0, 0.3185]], "relaxed_in": "r²SCAN", "starting_structure": "a calculated one from the Open Quantum Materials Database"}, "ground_state": {"method": "r²SCAN", "program": "our DFT code", "energy_above_hull_meV_per_atom": 39, "magnetic_order": "none"}, "notes_on_the_results": {"notes": ["Within 1.5 eV of the Fermi level the density of states, per eV and atom and averaged over about 0.1 eV, is highest (0.74) at the upper end of that range. Within 1.5 eV of the Fermi level it is lowest (0.17) at +0.25 eV."]}, "run_times": {"this_property": ["Our DFT code, r²SCAN single point with density of states (8 atoms, 486 k-points, 2,890-point k-mesh for the density of states): 84 s on 16 vCPUs (AMD EPYC)."]}}